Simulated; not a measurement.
{"formula": "Sr2LaZn3", "space_group": "Cmmm", "property": "optical response and colour of a metal", "method": {"name": "r²SCAN", "program": "dft", "known_error": "In our tests on 21 metals, its reflectance near 633 nm missed the measured one by 4 percentage points in the median, but by 19 to 28 in copper, TiN and AuAl₂, and in an earlier test by 38 in VN."}, "notes": ["The spectrum is that of independent particles, without local fields or spin–orbit coupling. The free electrons' damping isn't calculated, but taken as 0.1 eV. The transitions between bands are smeared by 0.1 eV, and their lifetimes, which would smooth peaks and dips, are left out.", "A reflectance is a flat surface's at normal incidence, and the colour is that of its mirror reflection in daylight. They and ε are means over polarisations. The film is free-standing and has that mean ε, and the sunlight is AM1.5G. The sphere is far smaller than the wavelength, and a value for a range is a mean over photon energy. The dip is the lowest clear local minimum from 390 to 750 nm, and its place is only rough.", "r²SCAN misplaces the f levels of La, so the transitions from or to them are unreliable.", "The lowest plasmon is taken as the first energy at which ε₁ rises through zero with an ε₂ under 2, or under 5 if that zero is sharp. The strongest peak of energy loss can lie far higher. Over 8 eV ε₁ often grazes zero, so the plasmon can be many eV wide, and another zero could have counted. Its energy hasn't been tested against measurement."], "structure": {"cell": {"a": 5.449, "b": 16.36, "c": 7.609}, "sites": [["Sr", "2a", 0, 0, 0], ["Sr", "2d", 0, 0, 0.5], ["Sr", "4i", 0, 0.3327, 0], ["La", "4j", 0, 0.3371, 0.5], ["Zn", "4l", 0, 0.5, 0.2613], ["Zn", "8n", 0, 0.1725, 0.2745]], "relaxed_in": "r²SCAN", "starting_structure": "a calculated one from the Alexandria database"}, "values": {"unscreened_plasma_energy_of_free_electrons_eV": 3.21, "least_unscreened_plasma_energy_over_polarisations_eV": 2.22, "polarisation_of_plasmon_and_onset": "along a", "lowest_plasmon_eV": 11.24, "interband_onset_eV": null, "reflectance_percent": {"450 nm": 58, "550 nm": 64, "633 nm": 60, "650 nm": 60}, "permittivity_at_633_nm": {"ε1": -6.6, "ε2": 15}, "dip_in_reflectance": {"wavelength_nm": 610, "reflectance_percent": 59}, "interband_ε2": {"0.5 eV": 74, "0.75 eV": 50, "1 eV": 30, "1.25 eV": 20, "1.5 eV": 18, "2 eV": 15, "3 eV": 5.6, "5 eV": 4.4}, "plasmonic_quality_−ε1/ε2_at_633_nm": 0.44, "colour_CIELAB": {"L*": 83, "a*": -6, "b*": 4, "C*": 7}, "sunlight_absorbed_by_an_opaque_piece_percent": 36, "daylight_through_a_10_nm_film_percent": 31, "width_of_hyperbolic_range_eV": 0.0, "absorption_of_a_small_sphere_in_water_um2_per_um3": {"400 to 700 nm": 29, "700 to 1350 nm": 6.5}, "mean_interband_ε2_from_800_to_2500_nm": 35}, "ground_state": {"method": "r²SCAN", "program": "dft", "energy_above_hull_meV_per_atom": 41, "magnetic_order": "none"}, "notes_on_the_results": {"notes": ["The free electrons' plasma energy is 3.21 eV (3.7 along a, 3.5 along b and 2.2 along c). The plasmon is given for light polarised along a, where the crystal conducts best. With the transitions between bands, the lowest plasmon lies at 11.24 eV, where that polarisation's ε₁ rises through zero and ε₂, with the free electrons' part, is 0.33.", "Up to 8 eV, the mean ε₂ of the transitions between bands has a local peak of 7.0 at 4.1 eV. For light polarised along a, the ε₂ of the transitions between bands is already over 1 at 0.3 eV, the lowest energy that is looked at, so no onset is given. A clear window, in which it stays under 1 just above the plasmon, is looked for only where the plasmon lies under 5 eV.", "At 633 nm, depending on the polarisation, it reflects 60% along a, 60% along b and 58% along c, a contrast of 2 points.", "Between 0.5 and 5 eV, a small sphere of it in water absorbs with its most prominent peak at 3.56 eV, where its cross-section for each volume is 74 μm² per μm³ and ε is −2.6 + 4.2i for the polarisation that absorbs most. By 5 eV that cross-section has risen further, to 109. The sphere's plasmon needs ε₁ near −3.5 and a small ε₂.", "From 3.65 eV to 4.03 eV, ε₁ is negative for one polarisation and positive for another. But to count as hyperbolic it has to be larger in size than ε₂ in both, and no such range is 0.05 eV wide. Within that stretch it comes nearest at 3.76 eV, where ε is −0.99 + 4.6i along a, −0.87 + 3.9i along b and 1.1 + 5.0i along c."]}, "run_times": {"this_property": ["r²SCAN single point with independent-particle optics (12 atoms, 200 k-points, 100-point k-mesh for the optics, 205 bands, k·p interpolation between the k-points): 3.1 min on 4 vCPUs (AMD EPYC)."]}}